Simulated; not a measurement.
{"formula": "BeCdSi2P4", "space_group": "I-4", "property": "point defect", "of": {"defect": "C on P's site"}, "method": {"name": "HSE06 supercell at one k-point, with the atoms held where r²SCAN left them after a search in PBEsol, and corrected for its size", "program": "VASP 6.6.1, with our DFT code for the band gap and the permittivities, and pydefect 0.10.1 for the correction"}, "notes": ["Charges from +1 to −1 were calculated, in a supercell of 48 atoms whose images lie 10.0 Å apart. There, at one mean-value k-point, away from Γ, VASP relaxed nine defect structures with PBEsol, and then, with r²SCAN, the best at each charge that the defect held. A relaxation stops, often at its first step in the second functional, once it is predicted to gain under 4 meV more in the first or 8 meV in the second, and that gain is counted. One that runs out of steps may have up to 50 meV left. The size correction (after Kumagai and Oba) uses a static permittivity of 11.1 to 11.3 by axis.", "Only the nearest neighbours are listed, so longer bonds may be left out.", "The remaining notes are on the crystal's structure and ground state.", "The gap in r²SCAN is typically 20 to 30% too narrow, by our tests."], "caution": "Some of these results are doubtful; see the notes after them.", "values": {"host_band_gap_eV": 2.06, "stable_charges": [1, -1], "further_charges_may_be_stable": true, "transition_levels": [{"charges": "+1/-1", "above_valence_band_eV": 0.09, "below_conduction_band_eV": 1.96}]}, "structure": {"cell": {"a": 5.376, "c": 10.466}, "sites": [["Be", "2a", 0, 0, 0], ["Cd", "2c", 0, 0.5, 0.25], ["Si", "2b", 0, 0, 0.5], ["Si", "2d", 0, 0.5, 0.75], ["P", "8g", 0.2257, 0.2668, 0.8856]], "relaxed_in": "r²SCAN", "starting_structure": "a calculated one from the Open Quantum Materials Database"}, "ground_state": {"method": "r²SCAN", "program": "our DFT code", "energy_above_hull_meV_per_atom": 48, "magnetic_order": "none"}, "notes_on_the_results": {"notes": ["VASP then ran HSE06 on three of the defect's structures and on the perfect cell, with the atoms held. Those are the states that were stable in r²SCAN or might become so, and the hybrid hasn't tested any other charge. The valence-band top is the perfect cell's highest level, moved by r²SCAN's step from its k-point to the true top, and the gap of 2.1 eV is HSE06's by our DFT code.", "As the Fermi level rises through the gap, the defect's charge goes from +1 to −1. (+1/−1) lies 0.09 eV above the valence-band top and 1.96 eV below the conduction-band bottom. It takes more than one electron at once, but there the charge 0 lies 0.04 eV higher by a hydrogen-like estimate, so near that a negative U isn't shown.", "Counting from the valence-band top, the study from r²SCAN's energies, in the same gap, has (+1/0) at 0.02 eV; (0/−1) shallow, about 0.051 eV from the valence-band top by a hydrogen-like model.", "At a charge of −1, it has 2 Si at 1.87 Å, 1 Be at 1.87 Å and 1 Cd at 2.28 Å, where P had 1 Be at 2.23 Å, 2 Si at 2.25 to 2.28 Å and 1 Cd at 2.50 Å. At a charge of +1, it has 2 Si at 1.93 to 1.97 Å, 1 Be at 1.96 Å and 1 P at 1.98 Å, where P had 1 Be at 2.23 Å, 2 Si at 2.25 to 2.28 Å and 1 Cd at 2.50 Å (of which 1 Cd is now 3.45 Å away), and lies 0.8 Å off the site, and one P atom has moved 0.8 Å towards the defect's site.", "In HSE06 some of the charge is in a band at a charge of 0, so that state is left out.", "These further numbers aren't settled. A state at a charge of 0 isn't counted, since some of the charge is in a band. If it is counted, then by HSE06's own states, at +1, 0 and −1, (0/−1) lies 0.27 eV above the valence-band top. The energy of so spread a hole depends on the cell. At its one k-point, the perfect crystal's highest filled level lies 0.12 eV below the valence-band top, and the hole gains up to 0.14 eV by exchange with itself.", "A charge of 0 came out stable in r²SCAN, and here its energy is only an estimate, so the level that skips it may be false.", "The level (+1/−1) lies so near the valence-band top that the charge +1 may not be stable."], "on_the_method": {"known_error": "Only two deep acceptors' levels were checked, which were 0.06 and 0.13 eV deeper than measured."}}, "run_times": {"this_property": ["Our DFT code, r²SCAN single point (8 atoms, 75 k-points): 6 s on 4 vCPUs (Intel Xeon Platinum 8488C).", "Our DFT code, HSE06 single point with band energies (8 atoms, 75 k-points, bands at 3 k-points): 46 s on 16 vCPUs (AMD EPYC).", "Our DFT code, r²SCAN single point with band energies (8 atoms, 128 k-points, bands at 4 k-points): 6 s on 4 vCPUs (AMD EPYC).", "Our DFT code, r²SCAN DFPT Γ-point phonons, permittivity and Born charges with their ground state (8 atoms, 5×5×5 k-mesh, further k-points of its own for the field's response): 25 s on 16 vCPUs (AMD EPYC).", "pydefect, finite-size charge corrections, 10 runs: 2 to 3 s each on 4 vCPUs (AMD EPYC), summing to 23 s.", "Its runs, timed or not, include those on the perfect crystal, and the semilocal search for the defect's structures."]}}